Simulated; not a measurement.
{"formula": "AuIn4S3", "space_group": "Pmmn", "property": "surface energy and work function", "of": {"face": "(0 1 0)", "terminations": ["AuIn2S, with In at 1.54 Å beneath it as cut", "In, with S at 0.32 Å beneath it as cut"]}, "method": {"name": "r²SCAN+rVV10 on a slab", "program": "dft"}, "notes": ["The cut breaks 4.0 In–S (2.55 to 2.56 Å), 2.0 Au–In (2.75 Å) and 2.0 In–In (3.07 Å) bonds per nm², besides 2.0 In–S (3.23 Å) contacts, for the two new faces together.", "The slab's two sides differ, so its energy and stress are their means, and any pair of numbers is in the order of the terminations.", "The slab is bare and stoichiometric. A learned potential (PET-OMat) chose its cut and starting positions, from which r²SCAN+rVV10 relaxed it, with its middle held.", "The values leave out spin–orbit coupling."], "caution": "Some of these results are doubtful; see the notes after them.", "structure": {"origin_choice": 2, "cell": {"a": 5.536, "b": 7.83, "c": 8.949}, "sites": [["Au", "2a", 0.25, 0.25, 0.096], ["In", "2a", 0.25, 0.25, 0.7995], ["In", "2b", 0.25, 0.75, 0.9258], ["In", "4e", 0.25, 0.0537, 0.3513], ["S", "2b", 0.25, 0.75, 0.2447], ["S", "4e", 0.25, 0.5127, 0.6306]], "relaxed_in": "r²SCAN+rVV10", "starting_structure": "a calculated one from the Alexandria database", "slab": {"atoms": 32, "thickness_A": 15.7, "surface_cell": {"a": 5.54, "b": 8.95, "gamma": 90.0}}}, "values": {"mean_surface_energy_J_per_m2": null, "work_function_eV": null}, "ground_state": {"method": "r²SCAN+rVV10", "program": "dft", "energy_above_hull_meV_per_atom": 122, "magnetic_order": "none"}, "notes_on_the_results": {"notes": ["More than 3.5 Å below the face, neighbouring atoms move 0.9 Å against each other as the slab relaxes, so it may no longer be a piece of this crystal. So its figures are unreliable, and none is given as a value.", "The remaining notes are on the crystal's structure and ground state.", "The crystal's relaxation began in space group Pmn2_1 with 16 atoms in the primitive cell, and ended within 0.03 Å of the higher symmetry of space group Pmmn."], "on_the_method": {"known_error": "None applies, since it gives no value."}}, "run_times": {"this_property": ["The learned potential PET-OMat, first guess at the structure, which DFT may not use (16 atoms): 10 s on 4 vCPUs (AMD EPYC).", "The learned potential PET-OMat, screening and relaxations of candidate slabs, 3 runs (at most 112 atoms): from 82 s (1 face) to 7.5 min (12 faces) on 16 vCPUs (AMD EPYC), summing to 11 min.", "r²SCAN+rVV10 relaxation in a fixed cell, 5 runs (cell with vacuum): from 39 s (32 atoms, 25 k-points, 5 steps) to 8.8 min (64 atoms, 20 k-points, 10 steps) on 16 vCPUs (Intel Xeon), summing to 13 min.", "r²SCAN+rVV10 single point, 9 runs: from 28 s (16 atoms, 630 k-points) to 2.8 min (64 atoms, 35 k-points, cell with vacuum) on 16 vCPUs (Intel Xeon), summing to 10 min.", "Together these used 9.0 vCPU-hours.", "These runs were for 5 cuts of its faces together."]}}